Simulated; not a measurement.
{"formula": "Li2CaTiO4", "space_group": "I-42m", "property": "orbital make-up of the electronic states", "method": {"name": "r²SCAN, with Löwdin's projections of the states", "program": "our DFT code", "known_error": "In our tests on 61 crystals, our DFT code and VASP agreed within 0.05 eV on a centre and 1 point on a share nine times in ten, but another choice of orbitals often changes a share by 10 to 60% of itself, and typically moves a centre by 0.1 eV, or by 0.3 for an early metal's d and 0.7 for a metal's p."}, "notes": ["Our DFT code projects the states on free atoms' orbitals, made orthogonal by Löwdin's method, and our own script averages over energy, so counts and shares are approximate.", "A shell's centre is the mean energy of the middle 80% of its filled states, over all its element's atoms, and its marks are the means around their 10% and 90% points. Its count includes its share of the bonds, so a formally empty shell has one too.", "What a shell has below the lowest energy that is counted, as in the 2s bands of N, O and F, is left out, so its count can be short.", "Energies are from the valence-band top, and states are counted down to −12 eV. A shell may have gaps between its marks, so its centre is a mean and needn't be a level. Weight in a distant band can pull a mark far out, and the centre too.", "The shares of the highest filled and the lowest empty state are means over any states that are degenerate with them. Those within 0.3 eV can differ, since a flatter band nearby can outweigh that state.", "The rest of the states lies in shells that aren't named, such as most elements' outer s, or in no orbital, as between the atoms. Most metals' empty p shells aren't projected on, so their neighbours' counts and shares take in part of that weight.", "The empty d shell of Ca is projected on for the shares, and not for the counts.", "The d shell of Ca is wide enough to take in part of the neighbours' states, so its weight in the filled states can be too high.", "The remaining notes are on the crystal's structure and ground state.", "In a wide-gap oxide of Ti, V, Nb, Ta, Mo or W, the gap in r²SCAN is typically 0 to 15% below the measured edge of absorption, by our tests."], "structure": {"cell": {"a": 5.171, "c": 6.644}, "sites": [["Li", "4d", 0, 0.5, 0.25], ["Ca", "2a", 0, 0, 0], ["Ti", "2b", 0, 0, 0.5], ["O", "8i", 0.2079, 0.2079, 0.3485]], "relaxed_in": "r²SCAN", "starting_structure": "a calculated one, made by putting other elements into a structure from the Materials Project or the Crystallography Open Database and relaxing it with the learned potential PET-OMat"}, "values": {"filled_shells": {"Ti 3d": {"electrons_per_atom": 2.1, "centre_eV": -2.18, "lower_mark_eV": -2.9, "upper_mark_eV": -1.0}, "O 2p": {"electrons_per_atom": 5.1, "centre_eV": -1.5, "lower_mark_eV": -2.7, "upper_mark_eV": -0.4}}, "shares_within_0.3_eV_of_the_valence_band_top_percent": {"O 2p": 96, "Ti 3d": 1, "Ca 3d": 1, "the rest": 2}, "shares_within_0.3_eV_of_the_conduction_band_bottom_percent": {"Ti 3d": 72, "O 2p": 13, "Ca 3d": 8, "the rest": 6}, "shares_of_the_highest_filled_state_percent": {"O 2p": 99, "the rest": 1}, "shares_of_the_lowest_empty_state_percent": {"Ti 3d": 67, "Ca 3d": 14, "O 2p": 8, "the rest": 10}}, "ground_state": {"method": "r²SCAN", "program": "our DFT code", "energy_above_hull_meV_per_atom": 25, "magnetic_order": "none"}, "run_times": {"this_property": ["Our DFT code, r²SCAN single point with density of states, 2 runs (8 atoms, 7×7×7 k-mesh, 15×15×15 k-mesh for the density of states): 11 to 15 s each on 16 vCPUs (Intel Xeon).", "Of these, the runs added for the analysis of the shells (methods run: r²SCAN) used 4.0 vCPU-minutes.", "Of these, the runs added for the analysis of the band edges (methods run: r²SCAN) used 2.9 vCPU-minutes.", "A calculation may also rest on runs that weren't added for it."]}}